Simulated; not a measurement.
{"material": "amorphous Ta₅₁Al₃₁Nb₁₈ oxide", "nominal_atomic_percent": {"Al": 9.72, "Nb": 5.64, "O": 68.65, "Ta": 15.99}, "how_its_cells_were_made": "The learned potential PET-MAD-S 1.6 cooled 6 melts of about 101 atoms (starting temperature 4000 to 4500 K) at 89 to 98 K/ps, with its pressure corrected to DFT's, to 45% of their starting temperature, and then to 300 K in a few ps. VASP, in r²SCAN+rVV10 without spin, then relaxed each glass's atoms and volume at 0 K. Springs kept the hot anions from pairing. So fast a quench leaves more disorder than a real glass has, and the composition may really crystallise or unmix.", "cell": "Number 4 of 6. One cell's values scatter about the glass's.", "atoms_in_the_cell": {"Al": 10, "Nb": 6, "O": 70, "Ta": 16}, "structure": {"method": "A learned potential's quench, last relaxed in r²SCAN+rVV10 by our DFT code.", "cubic_cell_side_angstrom": 10.891, "positions_angstrom": {"Al": [[6.67, 2.48, 4.94], [3.13, 9.61, 10.34], [5.36, 6.66, 7.1], [0.5, 5.69, 1.99], [4.0, 2.66, 3.11], [4.9, 3.17, 7.65], [2.07, 1.3, 10.15], [6.97, 9.23, 3.1], [2.02, 3.61, 0.86], [3.33, 8.35, 7.33]], "Nb": [[9.22, 4.32, 6.6], [10.26, 8.51, 2.72], [8.01, 7.58, 6.27], [10.25, 1.76, 8.0], [3.51, 10.06, 2.98], [10.39, 9.8, 10.29]], "O": [[3.36, 3.97, 7.88], [2.64, 3.35, 3.98], [8.51, 3.75, 1.71], [0.25, 2.1, 3.65], [5.53, 2.37, 9.2], [8.73, 5.41, 8.06], [7.24, 8.91, 5.04], [0.38, 7.44, 1.38], [1.89, 5.46, 0.64], [2.48, 7.96, 10.21], [5.51, 4.78, 10.52], [9.42, 8.87, 6.65], [6.44, 0.81, 5.28], [10.13, 0.7, 6.41], [3.68, 3.46, 1.59], [9.76, 5.89, 2.76], [7.03, 5.46, 3.4], [10.15, 4.13, 4.74], [9.06, 6.22, 5.63], [0.32, 3.9, 1.52], [8.6, 9.26, 10.76], [9.52, 1.44, 1.24], [10.04, 10.46, 3.75], [0.05, 3.4, 6.93], [0.04, 8.23, 4.43], [4.98, 9.24, 9.84], [5.31, 9.54, 3.74], [1.69, 5.02, 5.78], [7.73, 3.97, 5.39], [1.24, 5.81, 8.74], [2.22, 7.37, 6.34], [1.49, 5.85, 3.4], [5.57, 3.25, 3.65], [1.43, 1.29, 8.39], [10.78, 8.18, 9.55], [4.13, 5.73, 5.95], [7.39, 10.89, 2.54], [3.45, 9.58, 1.25], [8.02, 2.39, 3.66], [1.46, 1.68, 1.0], [9.82, 0.22, 9.07], [8.01, 4.04, 10.11], [6.13, 10.38, 7.53], [10.63, 9.97, 1.39], [4.2, 1.4, 7.53], [3.71, 0.53, 10.21], [6.17, 2.26, 1.02], [4.86, 8.35, 6.44], [3.77, 10.62, 5.51], [6.46, 6.38, 5.66], [5.87, 4.99, 7.98], [6.26, 8.71, 1.52], [8.65, 2.71, 7.59], [1.66, 10.66, 3.14], [5.45, 3.37, 6.0], [4.27, 5.82, 3.54], [8.49, 8.31, 2.8], [10.22, 5.61, 10.69], [3.15, 9.86, 8.21], [7.05, 7.02, 10.35], [1.34, 9.99, 6.27], [3.87, 6.83, 8.2], [2.85, 2.99, 10.26], [1.39, 10.44, 10.31], [6.74, 0.05, 10.2], [1.82, 1.8, 5.86], [4.06, 0.95, 2.91], [2.93, 8.29, 3.82], [6.98, 7.34, 7.85], [10.55, 2.79, 9.74]], "Ta": [[2.74, 6.6, 4.51], [10.55, 9.89, 5.54], [5.6, 10.08, 5.66], [6.73, 8.89, 10.71], [9.73, 3.88, 0.12], [5.54, 5.02, 4.64], [4.84, 3.16, 10.87], [7.13, 5.48, 9.28], [1.1, 6.8, 10.36], [8.65, 4.57, 3.45], [5.3, 0.23, 9.05], [7.76, 1.66, 1.94], [1.09, 3.3, 4.98], [2.6, 0.51, 6.96], [0.33, 0.83, 2.32], [2.56, 5.54, 7.43]]}}, "density": {"method": "The volume that VASP's r²SCAN+rVV10 gave after the learned potential's quench.", "known_error": "It was 4% from the measured density (root mean square) in 45 oxide glasses and dense films.", "g_per_cm3": 6.22}, "thermal_conductivity": {"method": "Calculated by the harmonic theory of Allen and Feldman, in r²SCAN+rVV10 without spin, by our plane-wave PAW DFT code. That relaxed the cell's atoms again at its volume, to 0.003 eV/Å, and found its force constants by perturbation theory, at 500 eV and Γ. They were interpolated to 4×4×4 wavevectors, with the long-ranged forces of the Born charges. A mode's diffusivity sums its couplings to the others by the heat flux, and we gave that sum's delta function a Gaussian's standard deviation of 1.2 meV, which is four spacings of the lower half of the modes. The modes have Bose–Einstein statistics, and the structure is frozen at every temperature. Anharmonicity, the long free paths of sound waves, any electrons' heat and a film's interfaces are left out.", "known_error": "It usually reads low, and it failed its check on films. For about 55 bulk oxide glasses at room temperature, it gave a median 0.8 of the measured value, and 0.65 to 1.1 for eight in ten. About a quarter of those were measured as diffusivities, which we multiplied by our own heat capacities. For 19 oxide and nitride films the median was 0.8 too, but that range was 0.5 to 1.6, and it predicted the changes between one laboratory's films no better than assuming none. In–Zn and In–Ga–Zn oxides read 0.45 to 0.75, and no oxide of Hf or Zr could be checked. Other temperatures are nearly unchecked, and the cold values can be much lower still, as Si₃N₄'s was at 100 K.", "at_300_k_w_per_m_k": 0.806, "along_x_y_and_z_at_300_k_w_per_m_k": [0.78, 0.841, 0.798], "by_temperature_w_per_m_k": {"100 K": 0.38, "150 K": 0.535, "200 K": 0.653, "250 K": 0.741, "300 K": 0.806, "400 K": 0.893, "500 K": 0.944, "600 K": 0.976}}, "dielectric_response": {"method": "Perturbation theory in r²SCAN+rVV10 by our DFT code, on a shifted 2×2×2 mesh, with the ions' part from the harmonic modes at Γ. One soft mode can dominate that part in a cell.", "known_error": "These weren't themselves checked against measurements. In 356 oxide cells both constants were a median 2% above those of a method in VASP, whose static constant erred by about 25% against measured oxides. That one was 1.6 to 1.8 times too high for five of nine films with much La or Zr, and only 0.4 to 0.6 of the four highest measured constants, those of Nb₂O₅, SrTa₂O₆, LaLuO₃ and a bismuth borate.", "electronic_dielectric_constant": 4.11, "static_dielectric_constant": 17.8, "mean_born_charges_e": {"Al": 3.29, "Nb": 5.98, "O": -2.35, "Ta": 5.97}}, "run_times": ["r²SCAN+rVV10 relaxation, perturbation theory with a field and Allen–Feldman sums in our DFT code (102 atoms): 448 s on 16 vCPUs (AMD EPYC)."]}